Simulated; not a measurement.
{"formula": "Pd5ZnIn4", "space_group": "P4/mmm", "property": "optical response and colour of a metal", "method": {"name": "r²SCAN", "program": "dft", "known_error": "In our tests on 21 metals, its reflectance near 633 nm missed the measured one by 4 percentage points in the median, but by 19 to 28 in copper, TiN and AuAl₂, and in an earlier test by 38 in VN."}, "notes": ["The spectrum is that of independent particles, without local fields or spin–orbit coupling. The free electrons' damping isn't calculated, but taken as 0.1 eV. The transitions between bands are smeared by 0.1 eV, and their lifetimes, which would smooth peaks and dips, are left out.", "A reflectance is a flat surface's at normal incidence, and the colour is that of its mirror reflection in daylight. They and ε are means over polarisations. The film is free-standing and has that mean ε, and the sunlight is AM1.5G. The sphere is far smaller than the wavelength, and a value for a range is a mean over photon energy.", "The lowest plasmon is taken as the first energy at which ε₁ rises through zero with an ε₂ under 2, or under 5 if that zero is sharp. The strongest peak of energy loss can lie far higher. Over 8 eV ε₁ often grazes zero, so the plasmon can be many eV wide, and another zero could have counted. Its energy hasn't been tested against measurement."], "structure": {"cell": {"a": 3.199, "c": 16.347}, "sites": [["Pd", "1a", 0, 0, 0], ["Pd", "2g", 0, 0, 0.2072], ["Pd", "2g", 0, 0, 0.4119], ["Zn", "1d", 0.5, 0.5, 0.5], ["In", "2h", 0.5, 0.5, 0.1035], ["In", "2h", 0.5, 0.5, 0.3103]], "relaxed_in": "r²SCAN", "starting_structure": "a calculated one from the Alexandria database"}, "values": {"unscreened_plasma_energy_of_free_electrons_eV": 7.22, "least_unscreened_plasma_energy_over_polarisations_eV": 6.64, "polarisation_of_plasmon_and_onset": "across c", "lowest_plasmon_eV": 11.8, "interband_onset_eV": null, "reflectance_percent": {"450 nm": 40, "550 nm": 41, "633 nm": 66, "650 nm": 72}, "permittivity_at_633_nm": {"ε1": -5.8, "ε2": 4.3}, "interband_ε2": {"0.5 eV": 68, "0.75 eV": 20, "1 eV": 7.3, "1.25 eV": 3.9, "1.5 eV": 2.5, "2 eV": 4.0, "3 eV": 8.1, "5 eV": 6.8}, "plasmonic_quality_−ε1/ε2_at_633_nm": 1.3, "colour_CIELAB": {"L*": 73, "a*": 15, "b*": 7, "C*": 16}, "sunlight_absorbed_by_an_opaque_piece_percent": 28, "daylight_through_a_10_nm_film_percent": 54, "width_of_hyperbolic_range_eV": 0.0, "absorption_of_a_small_sphere_in_water_um2_per_um3": {"400 to 700 nm": 32, "700 to 1350 nm": 2.2}, "mean_interband_ε2_from_800_to_2500_nm": 15}, "ground_state": {"method": "r²SCAN", "program": "dft", "energy_above_hull_meV_per_atom": 21, "magnetic_order": "none"}, "notes_on_the_results": {"notes": ["The free electrons' plasma energy is 7.22 eV (7.5 across c and 6.6 along c). The plasmon is given for light polarised across c, where the crystal conducts best. That polarisation's ε₁ first rises through zero at 2.39 eV, but with an ε₂ of 6.8 that is too damped to count as a plasmon. The lowest zero that is sharp, or has little loss, is the plasmon at 11.80 eV.", "Up to 8 eV, the mean ε₂ of the transitions between bands has local peaks of 8.4 at 2.8 eV and 8.1 at 4.6 eV. For light polarised across c, the ε₂ of the transitions between bands is already over 1 at 0.3 eV, the lowest energy that is looked at, so no onset is given. A clear window, in which it stays under 1 just above the plasmon, is looked for only where the plasmon lies under 5 eV.", "At 633 nm, depending on the polarisation, it reflects 65% across c and 68% along c, a contrast of 3 points.", "Between 0.5 and 5 eV, a small sphere of it in water absorbs with its most prominent peak at 2.05 eV, where its cross-section for each volume is 44 μm² per μm³ and ε is −3.9 + 4.8i for the polarisation that absorbs most. By 5 eV that cross-section has risen further, to 58. The sphere's plasmon needs ε₁ near −3.5 and a small ε₂.", "From 3.02 eV to 3.89 eV, ε₁ is negative for one polarisation and positive for another, and that is the widest of several such stretches. But to count as hyperbolic it has to be larger in size than ε₂ in both, and no such range is 0.05 eV wide. Within that stretch it comes nearest at 3.28 eV, where ε is 0.45 + 8.0i across c and −0.70 + 7.9i along c."]}, "run_times": {"this_property": ["r²SCAN single point with independent-particle optics (10 atoms, 392 k-points, 156 bands, k·p interpolation between the k-points): 1.8 min on 4 vCPUs (AMD EPYC)."]}}